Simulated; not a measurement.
{"material": "amorphous Ga₆₆Sn₁₉Si₁₅ oxide", "family": "amorphous oxide semiconductors", "design": {"base": "Ga", "second": "Sn", "second_percent": 19, "third": "Si", "third_percent": 15, "fourth": null, "fourth_percent": 0}, "nominal_atomic_percent": {"Ga": 24.72, "O": 62.55, "Si": 5.62, "Sn": 7.12}, "method": "One cell of this glass, which learned potentials quenched from the melt and DFT then relaxed. One cell's values scatter about the glass's. Springs kept the hot anions from pairing. So fast a quench leaves more disorder than a real glass has, and the composition may really crystallise or unmix. VASP then calculated the cells in r²SCAN+rVV10 at one k-point, without spin. A cell counts as relaxed if no force is over 0.15 eV/Å. A learned potential proposes how the ions follow a strain or a field, and directions in which it slides are pinned. That can leave one cell's modulus a fifth too high. The moduli are Voigt's averages, an upper bound. Neighbours are counted within 1.32 times the cation's usual distance to its three nearest anions, and their means are over the cations. The mean bond length averages each kind of bond's median. The formation energy is from the elements' crystals and molecules, whose runs had their own cutoff and k-meshes, with no correction. The electrons' responses are plain r²SCAN's. The spectrum is of independent electrons on a finer mesh, with the empty bands raised by HSE06's shift. Tauc's line is fitted where α is 30,000 to 200,000 per cm, and no gap is given where it ends well below the cells' lowest transitions. The index is at 633 nm, from ε∞ in a finite field, with that spectrum's dispersion.", "check_against_measurements": {"summary": "Against measurements on dense films and bulk glasses of oxides and oxynitrides, this method's mean error, and its root-mean-square error in a change, were: density 1% low and 5% (45 cases); Young's modulus 18% low and 21% (29 cases); index 1% high and 3% (34 cases); dielectric constant κ 3% low and 37% (76 cases); Tauc gap 13% low and 23% (31 cases, and 1 with no value). Over amorphous materials of all sorts, they were 1% high and 2% for 50 bond lengths, and 1% high and 13% for 53 coordination numbers. No formation energy or thermal conductivity was compared.", "properties": {"density": {"bar": "met", "least_change_taken_as_resolved": "12%"}, "Young's modulus": {"bar": "missed, with an error in a change of 21% (23% among films), against a bar of 11% and 64% for predicting no change", "least_change_taken_as_resolved": "26%"}, "refractive index": {"bar": "missed, with an error in a change of 4.1% among films, against a bar of 3.5% and 19% for predicting no change", "least_change_taken_as_resolved": "7%"}, "dielectric constant κ": {"bar": "missed, with an error in a change of 37% (45% among films), against a bar of 15% and 90% for predicting no change", "least_change_taken_as_resolved": "57%"}, "mean bond length": {"bar": "missed, with an error in a change of 2.7% among films, against a bar of 2% and 22% for predicting no change", "least_change_taken_as_resolved": "4%"}, "mean coordination number": {"bar": "missed, with an error in a change of 13% (15% among films), against a bar of 10% and 69% for predicting no change", "least_change_taken_as_resolved": "17%"}}}, "atoms_in_the_cell": {"Ga": 24, "O": 62, "Si": 6, "Sn": 7}, "density_g_per_cm3": 5.124, "youngs_modulus_gpa": 114.112, "mean_coordination": 4.703, "mean_bond_length_angstrom": 1.896, "formation_energy_ev_per_atom": -2.113, "static_dielectric_constant": 11.328, "refractive_index": 1.867, "bulk_modulus_gpa": 100.187, "shear_modulus_gpa": 43.549, "electronic_dielectric_constant": 3.389, "hse06_gap_between_levels_at_gamma_ev": 3.366, "failures": [], "structure_from_the_learned_potential": {"cubic_cell_side_angstrom": 10.601, "positions_angstrom": {"Ga": [[8.792, 6.293, 2.86], [4.852, 4.3, 9.988], [5.73, 2.793, 6.216], [10.464, 10.484, 2.368], [5.689, 6.468, 7.384], [8.339, 0.783, 8.791], [2.512, 1.742, 1.34], [8.911, 5.43, 0.183], [5.482, 9.023, 2.074], [8.399, 3.767, 8.223], [3.0, 4.45, 7.866], [10.584, 5.961, 8.415], [8.163, 0.967, 3.676], [3.413, 10.211, 6.168], [2.869, 9.518, 2.958], [10.484, 9.634, 9.817], [1.822, 1.356, 8.683], [6.73, 10.516, 6.238], [4.991, 8.242, 4.893], [3.575, 6.384, 1.86], [2.407, 7.741, 8.678], [0.698, 7.577, 1.054], [1.545, 4.491, 0.117], [4.134, 5.152, 4.652]], "O": [[8.99, 6.684, 9.294], [7.792, 5.078, 3.842], [7.174, 3.817, 6.766], [1.783, 2.928, 7.681], [2.974, 4.422, 5.977], [3.034, 4.05, 9.75], [8.533, 0.907, 5.484], [2.721, 5.793, 3.502], [1.151, 3.04, 1.2], [4.797, 5.234, 8.335], [6.309, 7.942, 8.493], [1.704, 0.211, 2.31], [3.222, 8.986, 4.687], [1.172, 7.85, 2.886], [9.512, 3.268, 5.098], [1.008, 8.148, 9.831], [10.271, 7.549, 7.287], [4.548, 2.689, 7.587], [1.864, 6.032, 8.175], [10.6, 9.207, 5.362], [9.027, 7.321, 4.401], [9.048, 3.87, 1.561], [1.542, 3.037, 3.853], [5.094, 3.535, 4.631], [4.936, 5.567, 0.729], [10.301, 9.32, 1.014], [5.123, 5.954, 3.121], [6.114, 8.29, 0.557], [9.163, 2.138, 7.676], [3.983, 7.94, 9.445], [10.563, 4.772, 9.859], [3.727, 8.213, 1.944], [6.109, 1.267, 5.104], [3.197, 0.343, 7.848], [4.469, 10.549, 2.581], [8.361, 1.259, 10.508], [0.281, 0.637, 9.184], [2.006, 6.129, 0.878], [1.229, 6.836, 5.35], [7.779, 4.174, 9.866], [6.249, 8.627, 3.674], [6.725, 0.859, 7.831], [8.864, 9.591, 8.837], [4.765, 6.62, 5.771], [9.607, 4.835, 7.261], [9.721, 1.51, 2.781], [3.814, 2.644, 2.162], [6.862, 1.374, 2.503], [8.944, 9.809, 3.479], [0.037, 5.407, 3.46], [3.384, 1.185, 5.094], [6.253, 3.751, 1.985], [7.422, 6.103, 1.494], [2.044, 8.716, 7.09], [8.01, 9.089, 6.082], [7.443, 6.47, 6.754], [9.788, 6.616, 1.325], [5.669, 2.64, 10.168], [0.516, 1.332, 6.005], [5.394, 10.22, 9.789], [2.977, 1.329, 10.178], [5.179, 9.468, 6.322]], "Si": [[6.088, 5.329, 1.965], [9.088, 8.864, 4.81], [0.801, 8.103, 6.237], [9.646, 1.944, 6.075], [5.405, 8.623, 9.753], [1.255, 6.461, 3.786]], "Sn": [[4.959, 1.76, 3.445], [2.068, 2.594, 5.662], [8.298, 7.919, 7.903], [7.438, 2.675, 0.849], [4.755, 1.241, 8.968], [10.523, 3.403, 2.857], [8.424, 5.018, 5.63]]}}, "structure_relaxed_by_dft": {"cubic_cell_side_angstrom": 10.59, "positions_angstrom": {"Ga": [[8.789, 6.272, 2.854], [4.852, 4.289, 9.981], [5.748, 2.773, 6.208], [10.411, 10.469, 2.379], [5.68, 6.47, 7.38], [8.356, 0.798, 8.777], [2.495, 1.731, 1.354], [8.903, 5.416, 0.183], [5.483, 9.048, 2.068], [8.404, 3.776, 8.21], [2.998, 4.454, 7.857], [10.587, 5.959, 8.406], [8.098, 0.96, 3.698], [3.397, 10.185, 6.166], [2.839, 9.496, 2.944], [10.455, 9.629, 9.812], [1.803, 1.367, 8.676], [6.731, 10.496, 6.246], [4.987, 8.236, 4.882], [3.573, 6.383, 1.844], [2.416, 7.744, 8.67], [0.703, 7.577, 1.047], [1.537, 4.472, 0.122], [4.137, 5.149, 4.641]], "O": [[8.985, 6.675, 9.287], [7.77, 5.057, 3.835], [7.179, 3.819, 6.746], [1.773, 2.94, 7.671], [2.976, 4.42, 5.962], [3.032, 4.023, 9.747], [8.544, 0.881, 5.501], [2.717, 5.777, 3.488], [1.127, 3.028, 1.213], [4.789, 5.229, 8.328], [6.31, 7.933, 8.492], [1.669, 0.209, 2.309], [3.215, 8.971, 4.676], [1.179, 7.85, 2.89], [9.507, 3.258, 5.08], [1.01, 8.153, 9.813], [10.269, 7.556, 7.282], [4.551, 2.686, 7.575], [1.876, 6.032, 8.166], [0.0, 9.197, 5.338], [9.022, 7.294, 4.408], [9.031, 3.864, 1.565], [1.544, 3.015, 3.85], [5.097, 3.524, 4.622], [4.937, 5.568, 0.729], [10.266, 9.3, 1.019], [5.129, 5.966, 3.127], [6.14, 8.293, 0.565], [9.174, 2.15, 7.661], [3.99, 7.926, 9.454], [10.545, 4.743, 9.836], [3.734, 8.211, 1.931], [6.15, 1.252, 5.057], [3.185, 0.359, 7.839], [4.434, 10.56, 2.564], [8.355, 1.251, 10.506], [0.248, 0.654, 9.176], [2.001, 6.124, 0.862], [1.235, 6.827, 5.349], [7.752, 4.168, 9.853], [6.255, 8.663, 3.678], [6.72, 0.887, 7.821], [8.844, 9.582, 8.82], [4.757, 6.612, 5.766], [9.616, 4.842, 7.236], [9.675, 1.511, 2.806], [3.797, 2.67, 2.154], [6.83, 1.359, 2.469], [8.898, 9.787, 3.476], [0.04, 5.392, 3.468], [3.411, 1.183, 5.089], [6.244, 3.751, 1.991], [7.418, 6.105, 1.491], [2.056, 8.72, 7.073], [8.002, 9.062, 6.084], [7.438, 6.46, 6.749], [9.798, 6.591, 1.327], [5.658, 2.622, 10.173], [0.539, 1.317, 5.997], [5.396, 10.213, 9.778], [2.961, 1.312, 10.178], [5.171, 9.456, 6.328]], "Si": [[6.085, 5.333, 1.968], [9.069, 8.845, 4.807], [0.807, 8.105, 6.224], [9.656, 1.934, 6.063], [5.414, 8.615, 9.753], [1.258, 6.451, 3.784]], "Sn": [[4.949, 1.772, 3.424], [2.089, 2.586, 5.657], [8.293, 7.905, 7.898], [7.432, 2.669, 0.855], [4.739, 1.242, 8.967], [10.5, 3.385, 2.876], [8.424, 5.026, 5.618]]}}, "run_times": ["melt and quench on the learned potential PET-MAD-S 1.6 (with VASP's single points, to correct its pressure), 6 runs (96 to 104 atoms): 2,613 to 4,400 s each on 16 vCPUs (AMD EPYC, Intel Xeon).", "r²SCAN+rVV10 relaxation in VASP, 6 runs (96 to 104 atoms): 520 to 2,555 s each on 16 vCPUs (AMD EPYC, Intel Xeon).", "r²SCAN response to a field in VASP, 4 runs (96 to 104 atoms): 1,334 to 3,809 s each on 16 vCPUs (AMD EPYC, Intel Xeon).", "r²SCAN+rVV10 force constants in VASP, 4 runs (96 to 104 atoms): 1,231 to 2,002 s each on 16 vCPUs (AMD EPYC, Intel Xeon).", "r²SCAN+rVV10 elastic constants in VASP, 6 runs (96 to 104 atoms): 2,295 to 3,691 s each on 16 vCPUs (AMD EPYC, Intel Xeon).", "HSE06 levels in VASP, 4 runs (96 to 104 atoms): 237 to 389 s each on 16 vCPUs (AMD EPYC, Intel Xeon).", "r²SCAN optical spectrum in VASP, 4 runs (96 to 104 atoms): 1,483 to 2,828 s each on 16 vCPUs (AMD EPYC, Intel Xeon)."]}